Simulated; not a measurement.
{"formula": "YGdO3", "space_group": "Ia-3", "property": "random alloy", "of": {"alloy": "(Y1-xGdx)2O3", "x": 0.5}, "method": {"name": "r²SCAN on a special quasirandom cell of 40 atoms, at 0 K and without the entropy of mixing; the gap is HSE06's without spin–orbit coupling, from that cell's highest filled level to its lowest empty one", "program": "The DFT code, and icet 4.0 for the arrangement"}, "notes": ["The gap is that of one small arrangement, whose outermost levels may lie on a few atoms, so it can differ in a larger cell.", "r²SCAN can choose the wrong magnetic order for an end member, or give one to a crystal that really has none.", "The distances are means over each shared site's 6 nearest atoms.", "Y is spread evenly over 2 kinds of site, though real atoms may prefer one.", "The formation energy is relative to ferromagnetic hcp Gd, hcp Y (ferromagnetic in r²SCAN, unlike the real metal; the moments lower it by about 40 meV per atom) and O₂ molecules."], "structure": {"cell": {"a": 10.705}, "sites": [[{"Y": 0.5, "Gd": 0.5}, "8a", 0, 0, 0], [{"Y": 0.5, "Gd": 0.5}, "24d", 0.282, 0, 0.25], ["O", "48e", 0.0989, 0.1408, 0.6295]], "relaxed_in": "r²SCAN", "starting_structure": "one between the relaxed Y2O3 and Gd2O3, both begun in the structure of Y2O3, which is a measured one from the Crystallography Open Database"}, "values": {"band_gap_eV": 5.38, "mixing_energy_meV_per_atom": 1.9, "interaction_parameter_eV_per_shared_site": 0.019, "formation_energy_eV_per_atom": -3.795, "net_spin_moment_μB_per_atom": 0.0, "mean_sizes_of_spin_moments_in_atomic_spheres_μB": {"Gd": 6.85}, "density_g_per_cm3": 6.37, "volume_Å3_per_atom": 15.33, "volume_above_vegards_law_percent": 0.0, "mean_nearest_neighbour_distances_Å": {"Y–O": 2.29, "Gd–O": 2.32}}, "ground_state": {"method": "r²SCAN", "program": "dft", "energy_above_hull_meV_per_atom": 2}, "notes_on_the_results": {"notes": ["The cell's spins were started in the ferrimagnetic order that was found for Gd2O3. No other start was tried, so a lower state may exist, and a real alloy's spins may be disordered. The mixing energy is taken from each end member's own lowest state, which for Y2O3 has no moments.", "The structure is the supercell's average, in Y2O3's symmetry, and the atoms lie up to 0.04 Å from its sites. A learned potential took the relaxation's first steps, and DFT finished it.", "Another structure of this formula, one built by analogy with a form of GdErO₃, in space group C2, lies 2 meV per atom above the crystal, which counts as a tie, and has nearly the same volume."], "on_the_method": {"known_error": "In our tests on crystals other than halides to which it gave 4 to 6 eV, HSE06 missed 14 measured band gaps by 0.4 eV on average, nearly always too narrow, and 28 edges of absorption by as much, either way."}}, "run_times": {"this_property": ["The learned potential PET-MAD, first guess at the structure, which DFT may not use (40 atoms): 13 s on 4 vCPUs (AMD EPYC).", "r²SCAN single point, 3 runs (40 atoms): from 15 s (4×4×4 k-mesh) to 1.8 min (16 k-points, spin-polarised, light settings) on 4 vCPUs, summing to 3.0 min.", "r²SCAN single point, 59 runs (spin-polarised): from 18 s to 3.5 min (both of those: 40 atoms, 3×3×3 k-mesh, light settings) on 16 vCPUs, summing to 93 min.", "r²SCAN relaxation, 3 runs (40 atoms, 3×3×3 k-mesh): from 12 s (4 steps) to 4.9 min (spin-polarised, 4 steps) on 16 vCPUs (AMD EPYC), summing to 7.1 min.", "r²SCAN single point with band energies, 2 runs (40 atoms, 3×3×3 k-mesh): 2 s (bands at 12 k-points) and 3 s (bands at 26 k-points) on one H100 GPU.", "r²SCAN single point with band energies, 4 runs (40 atoms, 4×4×4 k-mesh, spin-polarised): from 1.9 min (bands at 22 k-points) to 6.0 min (bands at 81 k-points) on 16 vCPUs (AMD EPYC), summing to 15 min.", "The learned potential PET-OMat, first guess at the structure, which DFT may not use (40 atoms): 9 s on 4 vCPUs (Intel Xeon).", "The learned potential PET-OMat, relaxations of the shaken end members, with the choice of their supercell (40 atoms): 22 s on 4 vCPUs (AMD EPYC).", "icet and the learned potential PET-OMat, search for a special quasirandom structure, and its relaxation to start DFT from (40 atoms): 50 s on 4 vCPUs (AMD EPYC).", "HSE06 single point with band energies (40 atoms, 2×2×2 k-mesh, bands at 1 k-point, spin-polarised): 9.8 min on 32 vCPUs (Intel Xeon).", "Together these used 36 vCPU-hours and 5 s of an H100.", "Its runs, timed or not, include those on its pure end members."]}}